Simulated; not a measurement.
{"formula": "BaScSe3", "space_group": "C2/m", "property": "refractive index and optical absorption", "method": {"name": "r²SCAN+rVV10 by independent particles, moved to HSE06's gap, without excitons, local fields, phonons or spin–orbit coupling", "program": "dft", "known_error": "In our tests on 54 crystals with direct gaps over 1.2 eV, it missed the refractive index measured below the gap by 3% on average, while Abbe numbers were about a quarter too high, and absorption near the edge was often only half the measured."}, "notes": ["Local fields, which are strong in a molecule or a molecular ion, would lower the index most along its bonds, and can halve the birefringence.", "The onsets share the error of HSE06's gap. In our tests on 150 semiconductors to which it gave 1 to 4 eV, HSE06 missed the measured gap by 0.3 eV on average, and was up to about 1 eV too narrow in ionic ones.", "Coordinates of k are in the reciprocal axes of the conventional cell.", "The remaining notes are on the crystal's structure and ground state.", "The gap in r²SCAN+rVV10 is typically 20 to 30% too narrow, by our tests."], "structure": {"cell": {"a": 13.872, "b": 5.635, "c": 7.784, "beta": 106.68}, "sites": [["Ba", "4i", 0.1118, 0, 0.349], ["Sc", "4i", 0.3442, 0, 0.0993], ["Se", "4i", 0.1518, 0, 0.9272], ["Se", "4i", 0.3489, 0, 0.4263], ["Se", "4i", 0.453, 0, 0.842]], "relaxed_in": "r²SCAN+rVV10", "starting_structure": "a calculated one from the Alexandria database"}, "values": {"refractive_index_at_long_wavelengths": 2.61, "electronic_permittivity": 6.82, "refractive_index_at_589_nm": 2.94, "refractive_index_at_589_nm_by_polarisation": {"at 6° from a": 2.68, "along b": 2.7, "nearly perpendicular to the ab plane": 3.38}, "birefringence_at_long_wavelengths": 0.444, "birefringence_at_589_nm": 0.695, "abbe_number": null, "onset_of_direct_absorption_at_1_per_μm_eV": 2.63, "onset_above_band_gap_eV": 0.35, "onset_of_direct_absorption_at_10_per_μm_eV": 2.75, "direct_absorption_at_589_nm_per_μm": 0, "efficiency_of_an_ideal_solar_cell_0.5_μm_thick_by_direct_absorption_percent": 8.5}, "ground_state": {"method": "r²SCAN+rVV10", "program": "dft", "energy_above_hull_meV_per_atom": 120, "magnetic_order": "none"}, "notes_on_the_results": {"notes": ["Every transition is moved up by 0.53 eV, which makes the least direct gap 2.63 eV, as in HSE06. The band gap in HSE06 is 2.27 eV, and without phonons nothing is absorbed between the two.", "The transition across r²SCAN+rVV10's least direct gap, at a point near k = (0.67, 0.11, −0.5), is allowed: its Kane energy 2|p|²/m is 1.24 eV, as a mean over polarisations.", "Some polarisation reaches 1 per μm at 2.63 eV, and at 2.77 eV all of them do, a spread of 0.15 eV. The first polarisation lies at 7° from c and the last nearly perpendicular to the bc plane, 89° apart.", "Up to 10 eV, the mean ε₂, smoothed by 0.1 eV, has peaks of 11 at 3.7 eV and 6.4 at 6.6 eV.", "The mean index rises by 0.4726 from 656 to 486 nm, for an Abbe number of 4.1, which doesn't count, since the crystal absorbs at or near those wavelengths.", "Sunlight (AM1.5G) offers 9.4 mA/cm² above the band gap of 2.27 eV, of which a film 500 nm thick on a mirror, with no reflection at its front, absorbs 4.8 by direct transitions. With only the radiative loss of a perfect absorber with that gap, a film's efficiency would be 8.5%. With so indirect a gap a real film also absorbs with a phonon's help, as silicon does, and could be far more efficient."]}, "run_times": {"this_property": ["HSE06 single point with band energies (10 atoms, 36 k-points, bands at 8 k-points): 27 s on 16 vCPUs (AMD EPYC).", "r²SCAN+rVV10 single point with independent-particle optics (10 atoms, 60 k-points, 141 bands, k·p interpolation between the k-points): 44 s on 4 vCPUs (AMD EPYC).", "r²SCAN+rVV10 single point with independent-particle optics (10 atoms, 60 k-points, 1 k-point for the optics, 40 empty bands): 21 s on 4 vCPUs (AMD EPYC).", "Together these used 12 vCPU-minutes."]}}